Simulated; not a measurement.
{"material": "amorphous Si₀.₇Al₀.₃O₁.₅₉N₀.₁₈ on GaN", "family": "amorphous insulators on GaN and silicon carbide", "design": {"channel": "GaN", "host": "Si", "guest": "Al", "share": 0.3, "nitrogen": 0.1}, "what": "one cell of amorphous Si₀.₇Al₀.₃O₁.₅₉N₀.₁₈", "formula": "Al13N7O69Si30", "method": "Quenched from the melt with the learned potential PET-MAD, which also gave the vibrations, and relaxed with its cell in r²SCAN (our DFT code). The gap with vibrations is from one snapshot, so its difference from the gap at rest is noisy. A gap is at Γ. It passes over one filled level for every 20 anions, and up to as many empty ones that are spread over fewer than ten atoms. The optical permittivity is from r²SCAN in VASP.", "check_against_measurements": {"summary": "Barriers for holes were compared with 18 photoemission values from three groups, mostly of simple oxides on GaN. A change of insulator within one group's values was 0.63 eV off, against 1.03 eV for predicting no change, but among the metal oxides alone it was hardly better than predicting no change. Barriers for electrons failed the same check (1.6 eV off, no better than no change), and oxynitrides, the interface's own dipole and the other properties are unchecked.", "properties": {"barrier for holes": {"bar": "missed, with an error in a change of 0.63 eV, where 0.5 was allowed and predicting no change gives 1.03", "least_change_taken_as_resolved": "0.65 eV"}}, "failed": {"barrier for electrons": "an error in a change of 1.63 eV, against a bar of 0.50 and 1.60 for predicting no change"}}, "known_limit": "Against 12 measured cases on GaN and SiC, ten of this method's conduction edges were within about 0.8 eV, as often high as low. MgO's was about 3 eV too low, and that of an oxide of Al and Ti 1.5 eV too high. So a change in the barrier for electrons between insulators was no better than predicting none.", "caveats": ["By our own rule, a cell is partly crystallised if its cations' strongest Bragg peak is over half a perfect crystal's. Glassy ones have 0.15 to 0.4 of it, and some lie between.", "The hybrid's gaps of these glasses can miss those of real films by about 2 eV either way. Silica's is 9.9 eV against a measured 8.9 (Afanas'ev and Stesmans, 2000), and MgO's barriers on GaN are 2.3 eV for holes and 0.1 for electrons, against a measured 1.2 and 2.8 (Supardan and colleagues, 2019)."], "quench_ps": 14.1, "partly_crystallised": false, "density_g_cm3": 2.295, "optical_permittivity_zz": 2.296, "gap_ev": {"r2scan": 4.847, "hse06": 5.928, "dielectric_dependent_pbe0": 8.47, "dielectric_dependent_pbe0_with_vibrations": 8.297}, "cations": {"Al": {"anions_around": 4.0, "median_bond_angstrom": 1.768}, "Si": {"anions_around": 3.967, "median_bond_angstrom": 1.63}}, "largest_force_left_ev_angstrom": 0.053, "structure_from_learned_potential": {"lattice_angstrom": [[11.979, 0.0, 0.0], [0.0, 11.979, 0.0], [0.0, 0.0, 11.979]], "sites_fractional": [["O", 0.4394, 0.2169, 0.1116], ["Al", 0.5861, 0.1717, 0.1564], ["O", 0.4921, 0.2965, 0.8193], ["O", 0.6626, 0.6927, 0.7367], ["Si", 0.9887, 0.8743, 0.9397], ["O", 0.92, 0.595, 0.1487], ["Al", 0.151, 0.2491, 0.8609], ["O", 0.0875, 0.961, 0.9757], ["O", 0.5868, 0.0793, 0.2715], ["Al", 0.7661, 0.7097, 0.6302], ["O", 0.2044, 0.6648, 0.485], ["O", 0.1515, 0.1329, 0.3423], ["N", 0.3865, 0.6539, 0.311], ["O", 0.7514, 0.8991, 0.3269], ["O", 0.3898, 0.7758, 0.5021], ["O", 0.158, 0.3312, 0.7382], ["O", 0.3614, 0.0371, 0.224], ["O", 0.5085, 0.4438, 0.1076], ["Si", 0.6088, 0.2313, 0.5522], ["Si", 0.0278, 0.1503, 0.6759], ["O", 0.2029, 0.1579, 0.1185], ["O", 0.5157, 0.3279, 0.605], ["O", 0.7536, 0.7085, 0.2165], ["O", 0.7076, 0.9453, 0.6911], ["O", 0.9679, 0.1958, 0.4077], ["Al", 0.8717, 0.2696, 0.5087], ["Si", 0.4984, 0.5552, 0.0207], ["O", 0.1651, 0.4776, 0.5766], ["Al", 0.3848, 0.3519, 0.1586], ["Al", 0.2201, 0.0685, 0.2356], ["O", 0.7257, 0.4972, 0.1566], ["Si", 0.3997, 0.9083, 0.5193], ["O", 0.5769, 0.4909, 0.3148], ["Al", 0.2723, 0.403, 0.4233], ["Si", 0.6202, 0.4292, 0.2051], ["O", 0.7139, 0.8979, 0.1186], ["O", 0.2877, 0.3168, 0.5487], ["Si", 0.1557, 0.6981, 0.9274], ["O", 0.8713, 0.9965, 0.4845], ["Si", 0.884, 0.5329, 0.47], ["O", 0.049, 0.2783, 0.2052], ["O", 0.3706, 0.3893, 0.3001], ["O", 0.094, 0.8607, 0.6436], ["Si", 0.6111, 0.0077, 0.6295], ["O", 0.4909, 0.6563, 0.1069], ["Si", 0.5447, 0.0604, 0.3946], ["O", 0.6337, 0.2987, 0.2057], ["Si", 0.1773, 0.9624, 0.6268], ["N", 0.3517, 0.4538, 0.7291], ["Si", 0.3997, 0.1951, 0.819], ["Si", 0.305, 0.716, 0.4122], ["O", 0.0072, 0.5914, 0.4587], ["O", 0.049, 0.9319, 0.3588], ["O", 0.6478, 0.0019, 0.4874], ["N", 0.4753, 0.9555, 0.6346], ["Si", 0.4053, 0.9491, 0.1326], ["Si", 0.0764, 0.2491, 0.336], ["O", 0.7462, 0.8045, 0.5218], ["O", 0.3863, 0.5235, 0.951], ["O", 0.2254, 0.7939, 0.9946], ["O", 0.9518, 0.7984, 0.0457], ["O", 0.9219, 0.2147, 0.6346], ["Si", 0.1392, 0.2859, 0.103], ["Si", 0.4863, 0.3937, 0.7245], ["O", 0.3107, 0.9905, 0.0291], ["N", 0.3604, 0.1581, 0.6864], ["O", 0.7256, 0.2633, 0.5027], ["Si", 0.3491, 0.5636, 0.8247], ["O", 0.6774, 0.9198, 0.9095], ["O", 0.2476, 0.3645, 0.1161], ["Si", 0.0045, 0.6907, 0.1129], ["Si", 0.6488, 0.9742, 0.0274], ["Si", 0.694, 0.827, 0.2296], ["N", 0.0893, 0.0685, 0.583], ["O", 0.8615, 0.78, 0.7244], ["O", 0.2728, 0.9576, 0.5281], ["O", 0.4545, 0.9608, 0.4078], ["O", 0.4471, 0.0633, 0.8438], ["O", 0.0906, 0.6314, 0.0243], ["Al", 0.7745, 0.888, 0.8048], ["Si", 0.8058, 0.586, 0.2219], ["O", 0.5808, 0.4866, 0.7398], ["Si", 0.4544, 0.7296, 0.2149], ["Si", 0.767, 0.9183, 0.4585], ["O", 0.2361, 0.8148, 0.3441], ["O", 0.3631, 0.5052, 0.4734], ["O", 0.812, 0.5892, 0.5677], ["Si", 0.1067, 0.5977, 0.5488], ["O", 0.6608, 0.1065, 0.0495], ["N", 0.5068, 0.1761, 0.4659], ["O", 0.0649, 0.1447, 0.8011], ["O", 0.4463, 0.6516, 0.7883], ["O", 0.0645, 0.7444, 0.2222], ["O", 0.0842, 0.2941, 0.9832], ["O", 0.0579, 0.6422, 0.6644], ["O", 0.0574, 0.7741, 0.8594], ["Si", 0.2384, 0.3968, 0.6558], ["Al", 0.398, 0.2239, 0.5609], ["Al", 0.0085, 0.7677, 0.7104], ["Si", 0.3858, 0.0235, 0.7258], ["O", 0.5157, 0.9583, 0.0638], ["O", 0.5963, 0.5841, 0.9317], ["O", 0.8268, 0.5483, 0.347], ["O", 0.2631, 0.963, 0.7371], ["N", 0.2937, 0.2155, 0.9063], ["O", 0.1434, 0.3532, 0.3824], ["O", 0.1638, 0.9345, 0.1769], ["Al", 0.0063, 0.0428, 0.4485], ["Al", 0.3271, 0.1511, 0.0341], ["O", 0.6199, 0.1409, 0.655], ["O", 0.2285, 0.6252, 0.8425], ["Al", 0.4407, 0.5163, 0.3545], ["Si", 0.1211, 0.8483, 0.2863], ["Si", 0.5779, 0.611, 0.7966], ["Si", 0.1955, 0.9167, 0.0399], ["O", 0.9073, 0.404, 0.4892], ["O", 0.5632, 0.8, 0.2562], ["O", 0.8989, 0.9345, 0.868], ["O", 0.3712, 0.8247, 0.1632]]}, "structure_after_r2scan": {"lattice_angstrom": [[11.784, 0.042, 0.182], [0.042, 12.29, -0.113], [0.182, -0.113, 11.969]], "sites_fractional": [["O", 0.441, 0.212, 0.1122], ["Al", 0.5904, 0.1706, 0.1562], ["O", 0.4897, 0.2945, 0.8186], ["O", 0.6653, 0.6819, 0.7324], ["Si", 0.9888, 0.8762, 0.9389], ["O", 0.9225, 0.5988, 0.1403], ["Al", 0.1477, 0.2508, 0.8673], ["O", 0.0877, 0.9602, 0.9767], ["O", 0.5923, 0.0831, 0.2721], ["Al", 0.7671, 0.7117, 0.6264], ["O", 0.2093, 0.6624, 0.4908], ["O", 0.1562, 0.1369, 0.3478], ["N", 0.3863, 0.6547, 0.3117], ["O", 0.7521, 0.8926, 0.3266], ["O", 0.3877, 0.7832, 0.498], ["O", 0.1577, 0.3338, 0.7477], ["O", 0.359, 0.0333, 0.2267], ["O", 0.5089, 0.4422, 0.102], ["Si", 0.6073, 0.2266, 0.5539], ["Si", 0.0245, 0.1562, 0.6808], ["O", 0.199, 0.1519, 0.1213], ["O", 0.5143, 0.323, 0.6063], ["O", 0.752, 0.7041, 0.216], ["O", 0.7064, 0.951, 0.6927], ["O", 0.9678, 0.196, 0.4163], ["Al", 0.8723, 0.2749, 0.514], ["Si", 0.4974, 0.5523, 0.0193], ["O", 0.1631, 0.4806, 0.5892], ["Al", 0.3871, 0.3465, 0.1573], ["Al", 0.2154, 0.0656, 0.2374], ["O", 0.7303, 0.4953, 0.1504], ["Si", 0.3988, 0.9121, 0.5166], ["O", 0.5777, 0.4913, 0.3079], ["Al", 0.2769, 0.3989, 0.425], ["Si", 0.622, 0.4284, 0.1975], ["O", 0.7194, 0.8929, 0.1187], ["O", 0.2863, 0.3187, 0.5529], ["Si", 0.1588, 0.7053, 0.9218], ["O", 0.8704, 0.9943, 0.4839], ["Si", 0.8871, 0.5318, 0.4626], ["O", 0.0469, 0.2755, 0.2157], ["O", 0.3724, 0.3905, 0.2972], ["O", 0.0912, 0.8649, 0.6408], ["Si", 0.61, 0.0095, 0.6295], ["O", 0.4909, 0.652, 0.1063], ["Si", 0.5466, 0.0606, 0.3943], ["O", 0.6332, 0.3003, 0.1969], ["Si", 0.1725, 0.9665, 0.6277], ["N", 0.3523, 0.4519, 0.7316], ["Si", 0.3968, 0.1952, 0.8192], ["Si", 0.303, 0.7194, 0.4125], ["O", 0.0163, 0.5802, 0.4546], ["O", 0.0533, 0.9431, 0.3567], ["O", 0.6485, 0.0024, 0.4867], ["N", 0.4727, 0.9584, 0.6323], ["Si", 0.4048, 0.9456, 0.1348], ["Si", 0.0782, 0.2488, 0.3442], ["O", 0.7445, 0.8079, 0.5235], ["O", 0.3824, 0.5261, 0.952], ["O", 0.2319, 0.7998, 0.9837], ["O", 0.9489, 0.8016, 0.0432], ["O", 0.9234, 0.2279, 0.6408], ["Si", 0.1365, 0.2788, 0.1092], ["Si", 0.4865, 0.3899, 0.7262], ["O", 0.3144, 0.9896, 0.0296], ["N", 0.3558, 0.1582, 0.688], ["O", 0.7266, 0.2586, 0.5046], ["Si", 0.3496, 0.5617, 0.8244], ["O", 0.6798, 0.9159, 0.911], ["O", 0.2475, 0.3537, 0.1196], ["Si", 0.0024, 0.6982, 0.1103], ["Si", 0.6546, 0.9699, 0.0311], ["Si", 0.6956, 0.8227, 0.2282], ["N", 0.0835, 0.0705, 0.5878], ["O", 0.8585, 0.7854, 0.7214], ["O", 0.2705, 0.9624, 0.5271], ["O", 0.4574, 0.962, 0.405], ["O", 0.4451, 0.0662, 0.8408], ["O", 0.0967, 0.6433, 0.023], ["Al", 0.777, 0.8936, 0.8014], ["Si", 0.8072, 0.5847, 0.2165], ["O", 0.5841, 0.4782, 0.7398], ["Si", 0.4533, 0.7286, 0.2131], ["Si", 0.7668, 0.9165, 0.4577], ["O", 0.2282, 0.8102, 0.3454], ["O", 0.3649, 0.5003, 0.4737], ["O", 0.8148, 0.5959, 0.5581], ["Si", 0.1082, 0.5956, 0.5506], ["O", 0.6687, 0.099, 0.0524], ["N", 0.5063, 0.1733, 0.4677], ["O", 0.0608, 0.1507, 0.805], ["O", 0.4498, 0.6444, 0.7871], ["O", 0.0542, 0.7532, 0.2223], ["O", 0.0778, 0.2897, 0.993], ["O", 0.0512, 0.6483, 0.6612], ["O", 0.0593, 0.7779, 0.8561], ["Si", 0.236, 0.3983, 0.6618], ["Al", 0.3937, 0.2227, 0.5631], ["Al", 0.0078, 0.7728, 0.7084], ["Si", 0.3808, 0.027, 0.7251], ["O", 0.5196, 0.9558, 0.0684], ["O", 0.5985, 0.5779, 0.929], ["O", 0.8339, 0.5475, 0.3393], ["O", 0.2561, 0.9689, 0.7379], ["N", 0.2907, 0.2136, 0.9121], ["O", 0.1447, 0.3507, 0.3909], ["O", 0.1652, 0.9315, 0.1747], ["Al", 0.0049, 0.0473, 0.4523], ["Al", 0.3277, 0.1472, 0.0358], ["O", 0.6178, 0.1396, 0.6552], ["O", 0.2292, 0.6277, 0.8365], ["Al", 0.4395, 0.5183, 0.3517], ["Si", 0.1182, 0.8514, 0.2849], ["Si", 0.582, 0.6019, 0.7942], ["Si", 0.1981, 0.9174, 0.0364], ["O", 0.9001, 0.4053, 0.4843], ["O", 0.5616, 0.7993, 0.253], ["O", 0.9025, 0.9361, 0.8654], ["O", 0.371, 0.8231, 0.1618]]}, "run_times": ["r²SCAN and HSE06 on the channel's crystal in our DFT code (4 atoms): 11 s on 16 vCPUs (Intel Xeon).", "melt, quench and vibrations of the glass with PET-MAD, 6 runs (119 atoms): 1,341 to 2,160 s each on 4 vCPUs (AMD EPYC, Intel Xeon).", "r²SCAN relaxation of the glass in our DFT code, 6 runs (119 atoms): 107 to 405 s each on 16 vCPUs (AMD EPYC, Intel Xeon).", "levels of the glass in our DFT code, once with HSE06 and twice with dielectric-dependent PBE0, 6 runs (119 atoms): 224 to 442 s each on 16 vCPUs (AMD EPYC, Intel Xeon).", "melt and quench of the insulator on the channel with PET-MAD, 10 runs (303 atoms): 1,388 to 3,026 s each on 16 vCPUs (AMD EPYC).", "r²SCAN relaxation of the stack in our DFT code, 10 runs (393 atoms): 323 to 1,605 s each on 16 vCPUs (Intel Xeon)."]}